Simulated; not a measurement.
{"formula": "Li2O2", "space_group": "P-62m", "property": "Seebeck coefficient against doping and temperature", "of": {"carriers": "electrons"}, "method": {"name": "Boltzmann equation at a constant relaxation time, on HSE06's bands with spin–orbit coupling, as our own script fitted them to its levels and r²SCAN's", "program": "The DFT code and BoltzTraP2 26.3.1", "known_error": "In our only tests with gaps over 1 eV in r²SCAN, on three oxides and TiCoSb, whose gaps reach 2.2 eV, it fell short of all 14 measured coefficients, typically by a third."}, "notes": ["BoltzTraP2 interpolated the bands from 322 k-points that symmetry leaves distinct, and misses further points near the edges by about 1 meV.", "Each mass is that of one parabolic band with as many electrons and the same conductivity or Seebeck coefficient.", "While one sign of carrier conducts, the coefficient depends on how the relaxation time changes with energy, and not on its length. The second set of values has scattering in proportion to the density of states, which in doped crystals missed measurements by more, nearly always falling short, and sometimes had the wrong sign.", "Doping only moves the Fermi level in the static crystal's bands, which is crude at 10²¹ per cm³. Phonon drag and polarons are left out, and whether the crystal can be so doped or so heated isn't calculated.", "The remaining notes are on the crystal's structure and ground state.", "The gap in r²SCAN is typically 20 to 30% too narrow, by our tests."], "caution": "Some of these results are doubtful; see the notes after them.", "values": {"net_doping_per_cm3": [1e+18, 1e+19, 1e+20, 1e+21], "seebeck_coefficient_microvolt_per_K": {"300 K": [-640, -442, -252, -102], "600 K": [-749, -550, -354, -175], "900 K": [-806, -608, -411, -221]}, "seebeck_coefficient_with_scattering_by_density_of_states_microvolt_per_K": {"300 K": [-567, -370, -185, -71], "600 K": [-681, -483, -290, -128], "900 K": [-755, -557, -361, -186]}, "seebeck_coefficient_by_axis_microvolt_per_K": {"a": {"300 K": [-597, -400, -207, -39], "600 K": [-675, -477, -280, -99], "900 K": [-721, -523, -325, -136]}, "c": {"300 K": [-642, -444, -254, -103], "600 K": [-751, -553, -357, -177], "900 K": [-808, -610, -412, -223]}}, "conductivity_over_relaxation_time_1e18_per_ohm_m_s": {"300 K": [0.038, 0.38, 3.8, 37], "600 K": [0.037, 0.37, 3.7, 36], "900 K": [0.036, 0.36, 3.6, 36]}, "conductivity_over_relaxation_time_by_axis_1e18_per_ohm_m_s": {"a": {"300 K": [0.0025, 0.025, 0.24, 1.3], "600 K": [0.0015, 0.015, 0.15, 0.99], "900 K": [0.001, 0.01, 0.1, 0.77]}, "c": {"300 K": [0.11, 1.1, 11, 110], "600 K": [0.11, 1.1, 11, 110], "900 K": [0.11, 1.1, 11, 110]}}, "fermi_level_above_the_conduction_band_bottom_eV": {"300 K": [-0.12, -0.06, 0.0, 0.11], "600 K": [-0.31, -0.19, -0.07, 0.08], "900 K": [-0.52, -0.34, -0.16, 0.04]}, "conductivity_mass_in_electron_masses": {"300 K": [0.74, 0.74, 0.74, 0.77], "600 K": [0.76, 0.76, 0.76, 0.78], "900 K": [0.78, 0.78, 0.78, 0.79]}, "seebeck_mass_in_electron_masses": {"300 K": [3.1, 3.1, 3.2, 3.7], "600 K": [3.6, 3.6, 3.6, 3.9], "900 K": [3.8, 3.8, 3.8, 3.8]}, "highest_power_factor_over_relaxation_time_1e10_W_per_m_K2_s": {"300 K": 38, "600 K": 110, "900 K": 180}, "doping_at_that_power_factor_per_cm3": {"300 K": 8e+20, "600 K": 1e+21, "900 K": 1e+21}, "seebeck_coefficient_at_that_power_factor_microvolt_per_K": {"300 K": -114, "600 K": -175, "900 K": -221}, "gap_of_these_bands_eV": 4.21}, "structure": {"cell": {"a": 5.306, "c": 3.953}, "sites": [["Li", "3f", 0.311, 0, 0], ["Li", "3g", 0.6449, 0, 0.5], ["O", "2e", 0, 0, 0.3097], ["O", "4h", "1/3", "2/3", 0.1917]], "relaxed_in": "r²SCAN", "starting_structure": "a guess, made by putting other elements into another crystal's structure, and relaxing or resizing it with learned potentials"}, "ground_state": {"method": "r²SCAN", "program": "dft", "energy_above_hull_meV_per_atom": 14, "magnetic_order": "none"}, "notes_on_the_results": {"notes": ["The bands are r²SCAN's, corrected by a fit to HSE06's own levels at 57 k-points. Near the edges the fit misses a point that is left out of it by about 1 meV, on average.", "The bands have a gap of 4.21 eV, against a gap of 2.60 eV in r²SCAN with spin–orbit coupling.", "Within 0.3 eV of their bottom, the conduction bands have minima at A (one valley), at H (2 valleys, 0.16 eV higher) and at H (one valley, 0.26 eV higher). Valleys with a barrier of under 15 meV between them count as one.", "The values without an axis are for grains of all orientations side by side. It can conduct under 5% as well in the plane of a and b as it does at best, so the coefficient there is of little use.", "The highest power factor is sought among the dopings of 10¹⁷ to 10²¹ per cm³ that give the coefficient the carriers' own sign, and leave the Fermi level within 0.5 eV of the gap. At 600 and 900 K it is still rising at one of those limits.", "The remaining notes are on the crystal's structure and ground state.", "The crystal lies 14 meV per atom above another structure of this formula, one from the Materials Project in space group P6_3/mmc."]}, "run_times": {"this_property": ["r²SCAN+SOC single point with band energies, 3 runs (12 atoms, 150 k-points): from 5 s (bands at 48 k-points) to 23 s (bands at 175 k-points) on 16 vCPUs, summing to 37 s.", "r²SCAN+SOC single point with band energies, 2 runs (12 atoms, 150 k-points): 11 s (bands at 12 k-points) and 16 s (bands at 7 k-points) on 4 vCPUs (Intel Xeon).", "Gaussian-process model of a hybrid's correction to the bands, 3 runs: 2 to 3 s each on 4 vCPUs (AMD EPYC), summing to 8 s.", "HSE06+SOC single point with band energies, 2 runs (12 atoms, 80 k-points, light settings): 61 s (bands at 25 k-points) and 90 s (bands at 20 k-points) on 16 vCPUs.", "BoltzTraP2, band interpolation and Boltzmann transport (12 atoms, 14 bands, 322 irreducible k-points): 10 s on 4 vCPUs (AMD EPYC).", "BoltzTraP2, band interpolation and search for valleys (12 atoms, 14 bands, 322 irreducible k-points): 8 s on 4 vCPUs (AMD EPYC).", "Together these used 54 vCPU-minutes."]}}